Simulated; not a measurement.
{"formula": "BaOsGa3", "space_group": "Pm-3m", "property": "relaxed structure and formation energy", "method": {"name": "r²SCAN", "program": "dft", "known_error": "On alloys and other crystals with few anions or none in our tests, it missed measured formation enthalpies by 0.05 eV per atom and volumes by 1.5% on average. Its competing phases and elements may have used any of our builds. Put on one zero, their energies agreed within 0.13 meV per atom in nine of ten, but about one magnetic run in fifty ended in another state."}, "notes": ["A learned potential took the relaxation's first steps, and DFT finished it. No distortion of lower symmetry was looked for, except any that an order of spins or orbitals brings, so the crystal may be unstable against one.", "The values with spin–orbit coupling rest on a further run, with no atom moved. All the others leave it out.", "The hull is built from a list of measured and predicted phases of these elements, in the same method. Most of those were relaxed by a learned potential and then loosely by DFT, which in a few left the potential's cell as it was.", "In our tests the cohesive energies of 22 transition metals missed by 0.4 eV per atom on average, and a compound carries its elements' errors in proportion.", "The states at the Fermi level are averaged over about 0.1 eV.", "The formation energy is relative to bcc Ba, hcp Os and α-Ga.", "Our list of phases has no other structure of this formula, so none was compared."], "structure": {"cell": {"a": 4.849}, "sites": [["Ba", "1a", 0, 0, 0], ["Os", "1b", 0.5, 0.5, 0.5], ["Ga", "3c", 0, 0.5, 0.5]], "relaxed_in": "r²SCAN", "before_relaxation": {"source": "a calculated one from the Alexandria database", "space_group": "Pm-3m", "cell": {"a": 4.887}, "sites": [["Ba", "1a", 0, 0, 0], ["Os", "1b", 0.5, 0.5, 0.5], ["Ga", "3c", 0, 0.5, 0.5]]}}, "values": {"formation_energy_eV_per_atom": -0.47, "energy_above_hull_meV_per_atom": 0, "cohesive_energy_eV_per_atom": 4.2, "band_gap_eV": 0.0, "states_at_fermi_level_per_eV_per_atom": 0.37, "unenhanced_sommerfeld_coefficient_mJ_per_K2_per_mol_of_atoms": 0.88, "density_g_per_cm3": 7.82, "volume_Å3_per_atom": 22.8, "magnetic_order": "none", "formation_energy_with_spin_orbit_eV_per_atom": -0.464, "band_gap_with_spin_orbit_eV": 0.0, "states_at_fermi_level_with_spin_orbit_per_eV_per_atom": 0.37, "dimensions_of_bonding": 3, "is_polar": false, "nearest_neighbours_Å": {"Os–Ga": 2.42, "Ba–Ga": 3.43}, "neighbours": {"Ba": "12 Ga at 3.43 Å [cuboctahedron]", "Os": "6 Ga at 2.42 Å [octahedron]", "Ga": "2 Os at 2.42 Å (180° apart), 4 Ba at 3.43 Å and 8 Ga at 3.43 Å"}, "lowest_mixture_of_other_formulas": [{"formula": "BaGa4", "space_group": "I4/mmm", "share_of_atoms": 0.5, "formation_energy_eV_per_atom": -0.509, "structure_is_from": "the Materials Project"}, {"formula": "BaGa2", "space_group": "P6/mmm", "share_of_atoms": 0.3, "formation_energy_eV_per_atom": -0.577, "structure_is_from": "the Materials Project"}, {"formula": "Os", "share_of_atoms": 0.2}], "energy_above_that_mixture_meV_per_atom": -42}, "notes_on_the_results": {"notes": ["The relaxed crystal is itself among the listed phases, one from Alexandria.", "No lower state came from starting with parallel or opposed spins."]}, "run_times": {"relaxation_and_ground_state": ["The learned potential PET-MAD, first guess at the structure, which DFT may not use (5 atoms): 9 s on 4 vCPUs (AMD EPYC).", "r²SCAN single point, 10 runs: from 4 s (10 atoms, 5×5×5 k-mesh, spin-polarised, light settings) to 9 s (10 atoms, 216 k-points, spin-polarised, light settings) on 4 vCPUs, summing to 57 s.", "r²SCAN relaxation (5 atoms, 500 k-points, 2 steps): 9 s on 4 vCPUs (Intel Xeon Platinum 8488C).", "r²SCAN single point with band energies (5 atoms, 500 k-points, bands at 85 k-points): 7 s on 4 vCPUs (Intel Xeon 6975P-C).", "r²SCAN single point with density of states (5 atoms, 256 k-points, 2,048-point k-mesh for the density of states): 15 s on 4 vCPUs (Intel Xeon).", "r²SCAN+SOC single point with density of states (5 atoms, 256 k-points, 2,048-point k-mesh for the density of states): 35 s on 4 vCPUs (Intel Xeon).", "Together these used 8.8 vCPU-minutes."]}}